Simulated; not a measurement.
{"formula": "La2GeSe", "space_group": "P4/mmm", "property": "optical response and colour of a metal", "method": {"name": "r²SCAN+rVV10", "program": "dft", "known_error": "In our tests on 21 metals, its reflectance near 633 nm missed the measured one by 4 percentage points in the median, but by 19 to 28 in copper, TiN and AuAl₂, and in an earlier test by 38 in VN."}, "notes": ["The spectrum is that of independent particles, without local fields or spin–orbit coupling. The free electrons' damping isn't calculated, but taken as 0.1 eV. The transitions between bands are smeared by 0.1 eV, and their lifetimes, which would smooth peaks and dips, are left out.", "A reflectance is a flat surface's at normal incidence, and the colour is that of its mirror reflection in daylight. They and ε are means over polarisations. The film is free-standing and has that mean ε, and the sunlight is AM1.5G. The sphere is far smaller than the wavelength, and a value for a range is a mean over photon energy.", "r²SCAN+rVV10 misplaces the f levels of La, so the transitions from or to them are unreliable.", "The lowest plasmon is taken as the first energy at which ε₁ rises through zero with an ε₂ under 2, or under 5 if that zero is sharp. The strongest peak of energy loss can lie far higher. Over 8 eV ε₁ often grazes zero, so the plasmon can be many eV wide, and another zero could have counted. Its energy hasn't been tested against measurement."], "structure": {"cell": {"a": 4.365, "c": 6.151}, "sites": [["La", "1a", 0, 0, 0], ["La", "1d", 0.5, 0.5, 0.5], ["Ge", "1b", 0, 0, 0.5], ["Se", "1c", 0.5, 0.5, 0]], "relaxed_in": "r²SCAN+rVV10", "starting_structure": "a calculated one, made by putting other elements into a structure from the Materials Project or the Crystallography Open Database and relaxing it with the learned potential PET-OMat"}, "values": {"unscreened_plasma_energy_of_free_electrons_eV": 2.3, "least_unscreened_plasma_energy_over_polarisations_eV": 2.16, "polarisation_of_plasmon_and_onset": "none, as they are those of the mean ε", "lowest_plasmon_eV": 12.29, "interband_onset_eV": null, "reflectance_percent": {"450 nm": 30, "550 nm": 31, "633 nm": 32, "650 nm": 33}, "permittivity_at_633_nm": {"ε1": 3.5, "ε2": 7.8}, "interband_ε2": {"0.5 eV": 25, "0.75 eV": 24, "1 eV": 20, "1.25 eV": 13, "1.5 eV": 10, "2 eV": 7.6, "3 eV": 8.0, "5 eV": 7.9}, "colour_CIELAB": {"L*": 63, "a*": -1, "b*": 2, "C*": 2}, "sunlight_absorbed_by_an_opaque_piece_percent": 60, "daylight_through_a_10_nm_film_percent": 48, "width_of_hyperbolic_range_eV": 0.0, "absorption_of_a_small_sphere_in_water_um2_per_um3": {"400 to 700 nm": 17, "700 to 1350 nm": 10}, "mean_interband_ε2_from_800_to_2500_nm": 18}, "ground_state": {"method": "r²SCAN+rVV10", "program": "dft", "energy_above_hull_meV_per_atom": 0, "magnetic_order": "none"}, "notes_on_the_results": {"notes": ["The free electrons' plasma energy is 2.30 eV (2.4 across c and 2.2 along c). The mean ε₁ first rises through zero at 0.43 eV, but with an ε₂ of 30 that is too damped to count as a plasmon. The lowest zero that is sharp, or has little loss, is the plasmon at 12.29 eV.", "Up to 8 eV, the mean ε₂ of the transitions between bands has local peaks of 25 at 0.6 eV and 12 at 5.3 eV. It is already over 1 at 0.3 eV, the lowest energy that is looked at, so no onset is given. A clear window, in which it stays under 1 just above the plasmon, is looked for only where the plasmon lies under 5 eV.", "Between 0.5 and 5 eV, a small sphere of it in water absorbs with its most prominent peak at 4.24 eV, where its cross-section for each volume is 37 μm² per μm³ and ε is 0.70 + 6.1i for the polarisation that absorbs most. The sphere's plasmon needs ε₁ near −3.5 and a small ε₂.", "From 6.15 eV to 6.80 eV, ε₁ is negative for one polarisation and positive for another, and that is the widest of several such stretches. But to count as hyperbolic it has to be larger in size than ε₂ in both, and no such range is 0.05 eV wide. Within that stretch it comes nearest at 6.48 eV, where ε is −1.3 + 6.1i across c and 1.1 + 5.5i along c."]}, "run_times": {"this_property": ["r²SCAN+rVV10 single point with independent-particle optics (4 atoms, 490 k-points, 57 empty bands, k·p interpolation between the k-points): 11 min on 4 vCPUs (AMD EPYC)."]}}